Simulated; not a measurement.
{"formula": "TaOI2Br", "space_group": "C2/m", "property": "refractive index and optical absorption", "method": {"name": "r²SCAN+rVV10 by independent particles, moved to HSE06's gap, without excitons, local fields, phonons or spin–orbit coupling", "program": "dft", "known_error": "In our tests on 54 crystals with direct gaps over 1.2 eV, it missed the refractive index measured below the gap by 3% on average, while Abbe numbers were about a quarter too high, and absorption near the edge was often only half the measured."}, "notes": ["Local fields would lower the index and the absorption most for light polarised perpendicular to its chains. If p, d or f levels of I form a band edge, spin–orbit coupling mixes them, which can brighten a weak or forbidden transition, though not one that parity forbids, and can shrink the spread between polarisations.", "The onsets share the error of HSE06's gap. We have no test on such crystals, and in our tests on other compounds of early transition metals HSE06 was usually wider than the measured gap, mostly an edge of absorption, by 0.4 to 1.0 eV.", "Coordinates of k are in the reciprocal axes of the conventional cell.", "The remaining notes are on the crystal's structure and ground state.", "The gap of a halide in r²SCAN+rVV10 is typically 25 to 35% too narrow, by our tests."], "caution": "Some of these results are doubtful; see the notes after them.", "values": {"refractive_index_at_long_wavelengths": 2.47, "electronic_permittivity": 6.12, "refractive_index_at_589_nm": 2.85, "refractive_index_at_589_nm_by_polarisation": {"along b": 2.61, "at 12° from c": 2.74, "at 21° from a": 3.17}, "birefringence_at_long_wavelengths": 0.321, "birefringence_at_589_nm": 0.569, "abbe_number": null, "onset_of_direct_absorption_at_1_per_μm_eV": 2.25, "onset_above_band_gap_eV": 0.28, "onset_of_direct_absorption_at_10_per_μm_eV": 2.72, "direct_absorption_at_589_nm_per_μm": 0.14, "efficiency_of_an_ideal_solar_cell_0.5_μm_thick_by_direct_absorption_percent": 15.9}, "structure": {"cell": {"a": 14.419, "b": 3.845, "c": 12.518, "beta": 122.71}, "sites": [["Ta", "4i", 0.1333, 0, 0.2034], ["O", "4i", 0.3745, 0, 0.8111], ["I", "4i", 0.1065, 0, 0.9557], ["I", "4i", 0.3506, 0, 0.313], ["Br", "4i", 0.118, 0, 0.3879]], "relaxed_in": "r²SCAN+rVV10", "starting_structure": "a calculated one, made by putting other elements into a structure from the Materials Project or the Crystallography Open Database and relaxing it with the learned potential PET-OMat"}, "ground_state": {"method": "r²SCAN+rVV10", "program": "dft", "energy_above_hull_meV_per_atom": 7, "magnetic_order": "none"}, "notes_on_the_results": {"notes": ["Every transition is moved up by 0.59 eV, which makes the least direct gap 1.97 eV, as in HSE06. That is also its band gap.", "The transition across r²SCAN+rVV10's least direct gap, at a point near k = (0.28, 0, −0.04), is forbidden or nearly so: its Kane energy 2|p|²/m is under 0.01 eV. The first transition at that point whose mean Kane energy is 1 eV or more lies 0.83 eV higher.", "Some polarisation reaches 1 per μm at 2.23 eV, and at 2.52 eV all of them do, a spread of 0.29 eV. The first polarisation lies at 54° from a and the last along b, 90° apart.", "Up to 9 eV, the mean ε₂, smoothed by 0.1 eV, has peaks of 8.4 at 3.2 eV and 5.6 at 5.6 eV.", "Light of 589 nm lies above the direct gap, so the index there is the real part of a complex one, which we haven't tested and which can change fast with the wavelength. The mean index rises by 0.3693 from 656 to 486 nm, for an Abbe number of 5.0, which doesn't count, since the crystal absorbs at or near those wavelengths.", "Sunlight (AM1.5G) offers 15.3 mA/cm² above the band gap of 1.97 eV, of which a film 500 nm thick on a mirror, with no reflection at its front, absorbs 10.4. With only the radiative loss of a perfect absorber with that gap, a film's efficiency would be 15.9%.", "Spin–orbit coupling, which is left out, narrows the least direct gap by 0.10 eV, and may move the onsets by as much."]}, "run_times": {"this_property": ["HSE06 single point with band energies (10 atoms, 54 k-points, bands at 6 k-points): 18 s on 16 vCPUs (AMD EPYC).", "r²SCAN+rVV10 single point with independent-particle optics (10 atoms, 81 k-points, 122 bands, k·p interpolation between the k-points): 77 s on 4 vCPUs (Intel Xeon).", "r²SCAN+rVV10 single point with independent-particle optics (10 atoms, 81 k-points, 1 k-point for the optics, 27 empty bands): 46 s on 4 vCPUs (Intel Xeon).", "Together these used 13 vCPU-minutes."]}}